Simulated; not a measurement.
{"formula": "Na3YSc2Se6", "space_group": "C2/m", "property": "refractive index and optical absorption", "method": {"name": "r²SCAN by independent particles, moved to HSE06's gap, without excitons, local fields, phonons or spin–orbit coupling", "program": "dft", "known_error": "In our tests on 54 crystals with direct gaps over 1.2 eV, it missed the refractive index measured below the gap by 3% on average, while Abbe numbers were about a quarter too high, and absorption near the edge was often only half the measured."}, "notes": ["The onsets share the error of HSE06's gap. In our tests on 150 semiconductors to which it gave 1 to 4 eV, HSE06 missed the measured gap by 0.3 eV on average, and was up to about 1 eV too narrow in ionic ones.", "Coordinates of k are in the reciprocal axes of the conventional cell.", "The remaining notes are on the crystal's structure and ground state.", "The gap in r²SCAN is typically 20 to 30% too narrow, by our tests."], "caution": "Some of these results are doubtful; see the notes after them.", "values": {"refractive_index_at_long_wavelengths": 2.43, "electronic_permittivity": 5.88, "refractive_index_at_589_nm": 2.62, "refractive_index_at_589_nm_by_polarisation": {"perpendicular to the ab plane": 2.45, "along b": 2.7, "along a": 2.7}, "birefringence_at_long_wavelengths": 0.168, "birefringence_at_589_nm": 0.249, "abbe_number": null, "onset_of_direct_absorption_at_1_per_μm_eV": 3.11, "onset_above_band_gap_eV": 0.74, "onset_of_direct_absorption_at_10_per_μm_eV": 3.23, "direct_absorption_at_589_nm_per_μm": 0, "efficiency_of_an_ideal_solar_cell_0.5_μm_thick_by_direct_absorption_percent": 2.5}, "structure": {"cell": {"a": 6.923, "b": 11.995, "c": 7.275, "beta": 108.55}, "sites": [["Na", "2a", 0, 0, 0], ["Na", "4g", 0, 0.3356, 0], ["Y", "2d", 0, 0.5, 0.5], ["Sc", "4h", 0, 0.1671, 0.5], ["Se", "4i", 0.229, 0, 0.7234], ["Se", "8j", 0.2474, 0.3273, 0.7231]], "relaxed_in": "r²SCAN", "starting_structure": "a calculated one from the Alexandria database"}, "ground_state": {"method": "r²SCAN", "program": "dft", "energy_above_hull_meV_per_atom": 7, "magnetic_order": "none"}, "notes_on_the_results": {"notes": ["Every transition is moved up by 0.59 eV, which makes the least direct gap 2.97 eV, as in HSE06. The band gap in HSE06 is 2.37 eV, and without phonons nothing is absorbed between the two.", "The transition across r²SCAN's least direct gap, at a point near k = (0.01, 0.76, 0), is forbidden or nearly so: its Kane energy 2|p|²/m is under 0.01 eV. The first transition at that point whose mean Kane energy is 1 eV or more lies 0.82 eV higher.", "Some polarisation reaches 1 per μm at 3.11 eV, and at 3.22 eV all of them do, a spread of 0.12 eV. The first polarisation lies along a and the last perpendicular to the ab plane, 89° apart.", "Up to 10 eV, the mean ε₂, smoothed by 0.1 eV, has peaks of 9.8 at 3.7 eV, 8.6 at 5.3 eV and 6.1 at 7.6 eV.", "The mean index rises by 0.1920 from 656 to 486 nm, for an Abbe number of 8.5, which doesn't count, since with phonons the crystal would absorb some of that light across its indirect gap.", "Sunlight (AM1.5G) offers 7.9 mA/cm² above the band gap of 2.37 eV, of which a film 500 nm thick on a mirror, with no reflection at its front, absorbs 1.3 by direct transitions. With only the radiative loss of a perfect absorber with that gap, a film's efficiency would be 2.5%. With so indirect a gap a real film also absorbs with a phonon's help, as silicon does, and could be far more efficient.", "Spin–orbit coupling, which is left out, narrows the band gap by 0.15 eV, but hardly changes the least direct one."]}, "run_times": {"this_property": ["HSE06 single point with band energies (12 atoms, 36 k-points, bands at 4 k-points): 26 s on 16 vCPUs (Intel Xeon).", "r²SCAN single point with independent-particle optics (12 atoms, 4×4×4 k-mesh, 146 bands, k·p interpolation between the k-points): 2.2 min on 4 vCPUs (Intel Xeon).", "r²SCAN single point with independent-particle optics (12 atoms, 4×4×4 k-mesh, 1 k-point for the optics, 36 empty bands): 31 s on 4 vCPUs (Intel Xeon).", "Together these used 18 vCPU-minutes."]}}